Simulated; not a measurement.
{"material": "amorphous Zr₇₃Si₂₇", "nominal_atomic_percent": {"Si": 27.0, "Zr": 73.0}, "how_its_cells_were_made": "The learned potential PET-MAD-S 1.6 cooled 6 melts of about 100 atoms (starting temperature 2400 to 2800 K) at 27 to 31 K/ps, with its pressure corrected to DFT's, to 45% of their starting temperature, and then to 300 K in a few ps. VASP, in r²SCAN at one k-point, without spin, then relaxed each glass's atoms and volume at 0 K. So fast a quench leaves more disorder than a real glass has, and the composition may really crystallise or unmix.", "cell": "Number 1 of 6. One cell's values scatter about the glass's.", "atoms_in_the_cell": {"Si": 27, "Zr": 73}, "structure": {"method": "A learned potential's quench, relaxed in r²SCAN by VASP.", "cubic_cell_side_angstrom": 12.708, "positions_angstrom": {"Si": [[4.62, 9.16, 8.69], [12.55, 8.11, 5.99], [11.76, 4.2, 7.39], [11.89, 11.77, 1.35], [6.28, 11.26, 1.1], [2.46, 12.68, 7.63], [9.25, 1.3, 0.46], [0.24, 6.97, 1.05], [0.18, 10.05, 9.4], [11.25, 11.79, 6.45], [9.66, 5.53, 3.99], [0.45, 2.89, 1.99], [5.0, 1.53, 10.78], [11.29, 4.08, 11.52], [2.76, 9.8, 12.44], [5.27, 8.75, 4.59], [1.98, 11.02, 4.25], [7.63, 10.54, 9.86], [2.95, 5.5, 8.01], [11.17, 9.28, 10.97], [8.22, 6.47, 11.56], [7.69, 6.64, 7.27], [3.98, 4.7, 0.96], [6.11, 12.22, 6.43], [9.41, 1.96, 4.79], [6.04, 7.49, 12.31], [9.49, 9.36, 3.33]], "Zr": [[2.77, 2.34, 0.44], [11.2, 4.75, 1.61], [12.13, 1.63, 12.54], [6.7, 5.15, 4.86], [8.98, 11.98, 5.15], [3.99, 10.31, 2.47], [9.04, 11.44, 1.68], [10.95, 1.26, 2.75], [7.19, 2.66, 9.52], [0.81, 10.51, 6.77], [0.58, 5.56, 9.38], [6.54, 11.01, 3.97], [5.3, 11.89, 9.18], [11.75, 3.74, 4.61], [3.45, 7.35, 0.77], [1.64, 5.31, 2.69], [7.67, 0.83, 2.71], [4.43, 6.36, 3.44], [6.56, 8.64, 2.02], [1.16, 9.49, 1.89], [8.07, 0.14, 8.26], [1.66, 2.76, 7.31], [8.42, 9.22, 12.13], [11.76, 7.79, 8.67], [11.64, 7.36, 3.58], [5.77, 4.71, 8.18], [3.97, 4.3, 5.78], [7.93, 7.72, 4.67], [10.29, 10.85, 8.76], [3.71, 6.95, 10.24], [11.18, 9.18, 0.95], [4.89, 7.19, 6.78], [2.29, 8.29, 4.63], [5.85, 4.95, 11.28], [3.93, 12.25, 12.41], [11.91, 10.68, 3.92], [0.47, 0.56, 5.35], [8.74, 3.92, 12.35], [9.18, 8.19, 9.2], [2.38, 1.03, 10.17], [8.45, 3.48, 2.81], [5.32, 9.85, 11.48], [1.51, 0.17, 2.25], [2.02, 8.11, 7.91], [5.05, 3.31, 3.13], [10.24, 11.8, 11.69], [7.27, 0.01, 11.62], [4.73, 1.71, 7.79], [3.94, 10.46, 6.38], [6.76, 1.97, 5.44], [6.64, 7.6, 9.63], [6.05, 2.63, 0.37], [0.6, 11.44, 11.79], [10.7, 1.66, 7.14], [7.04, 9.71, 7.2], [9.88, 1.8, 10.31], [0.99, 8.12, 11.29], [8.74, 3.86, 6.68], [10.1, 9.31, 6.15], [3.39, 3.68, 10.02], [10.42, 6.36, 6.45], [2.65, 10.69, 9.69], [6.59, 5.53, 1.44], [3.74, 0.49, 5.1], [9.45, 5.03, 9.35], [10.91, 6.68, 11.7], [0.04, 2.82, 9.76], [2.12, 2.73, 4.13], [12.54, 0.08, 8.88], [9.09, 7.01, 1.63], [4.64, 0.65, 2.24], [1.21, 4.79, 12.28], [1.07, 5.71, 5.95]]}}, "density": {"method": "The volume that VASP's r²SCAN gave after the learned potential's quench.", "known_error": "Against 31 measured amorphous metals it was 3% high on average, and its root-mean-square error in a change was 9%.", "g_per_cm3": 6.0}, "resistivity": {"method": "Calculated by the Kubo–Greenwood formula, in r²SCAN without spin, by our plane-wave PAW DFT code, at 500 eV on a shifted 3×3×3 mesh. The formula's delta function is broadened to a half-width of 0.1 eV at 1/e of its height. The conductivity is averaged over the axes. The structure is VASP's relaxed one, with no thermal motion, so the temperature enters only by the Fermi function. Spin–orbit coupling, localisation beyond the cell, and a real sample's impurities, voids and surfaces are left out.", "known_error": "It narrowly missed our bar on 93 measured amorphous metals with under 40% of Mn, Fe and Co. It was about 10% low on average, and the root-mean-square error of the logarithm was 26% (32% among films), against 53% for one constant. By a split made afterwards, the 71 that are based on transition metals give 21% against 28%, with 83% of clearly different pairs in the right order, where our bar is 85%. All ten that measure over 300 µΩ cm came out at 0.4 to 0.7 of that. Only one of the 93 held nitrogen, and none was a boride or phosphide of an early transition metal.", "at_300_k_microohm_cm": 183.0, "at_other_broadenings_microohm_cm": {"0.05 eV": 187.0, "0.2 eV": 182.0, "0.4 eV": 180.0}, "notes_on_the_results": {"cautions": ["Among the checked alloys that were calculated at 100 to 200 µΩ cm, one constant did as well as this method (22%), so a small difference from another such alloy may not be real."]}}, "density_of_states": {"method": "Our sums over the same levels, in r²SCAN without spin, by our plane-wave PAW DFT code, each broadened by exp(−x²/s²) with s = 0.15 eV, and counting both spins.", "known_error": "It wasn't checked against measurements. A measured Sommerfeld coefficient is larger than the bare one, by the electrons' coupling to vibrations and spins.", "at_the_fermi_level_per_ev_and_atom": 0.83}, "run_times": ["r²SCAN ground state and Kubo–Greenwood sums in our DFT code (100 atoms): 236 s on 16 vCPUs (AMD EPYC)."]}